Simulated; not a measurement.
{"formula": "BiCuS2", "space_group": "Pnma", "property": "orbital make-up of the electronic states", "method": {"name": "r²SCAN+rVV10, with Löwdin's projections of the states", "program": "our DFT code", "known_error": "In our tests on 61 crystals, our DFT code and VASP agreed within 0.05 eV on a centre and 1 point on a share nine times in ten, but another choice of orbitals often changes a share by 10 to 60% of itself, and typically moves a centre by 0.1 eV, or by 0.3 for an early metal's d and 0.7 for a metal's p."}, "notes": ["Our DFT code projects the states on free atoms' orbitals, made orthogonal by Löwdin's method, and our own script averages over energy, so counts and shares are approximate.", "A shell's centre is the mean energy of the middle 80% of its filled states, over all its element's atoms, and its marks are the means around their 10% and 90% points. Its count includes its share of the bonds, so a formally empty shell has one too.", "Energies are from the valence-band top, and states are counted down to −12 eV, or −17 for Bi 6s, Bi 6p and S 3p. A shell may have gaps between its marks, so its centre is a mean and needn't be a level. Weight in a distant band can pull a mark far out, and the centre too.", "The shares of the highest filled and the lowest empty state are means over any states that are degenerate with them. Those within 0.3 eV can differ, since a flatter band nearby can outweigh that state.", "The rest of the states lies in shells that aren't named, such as most elements' outer s, or in no orbital, as between the atoms. Most metals' empty p shells aren't projected on, so their neighbours' counts and shares take in part of that weight.", "These states are calculated without spin–orbit coupling, which would split Bi 6p, and could mix or swap the make-up of the band edges.", "The remaining notes are on the crystal's structure and ground state.", "The ground state's two gaps alone don't show whether spin–orbit coupling has inverted the bands.", "r²SCAN+rVV10 puts Cu's and Ag's filled d levels too high, so such a compound's gap is typically 0.6 to 1.1 eV too narrow, and can close.", "With spin–orbit coupling a gap in r²SCAN+rVV10 is usually too narrow, unless the bands are inverted, so it needn't be nearer the real one than the gap without."], "values": {"filled_shells": {"Bi 6s": {"electrons_per_atom": 1.9, "centre_eV": -10.98, "lower_mark_eV": -14.7, "upper_mark_eV": -4.6}, "Bi 6p": {"electrons_per_atom": 2.3, "centre_eV": null, "lower_mark_eV": null, "upper_mark_eV": -1.3}, "Cu 3d": {"electrons_per_atom": 9.7, "centre_eV": -1.98, "lower_mark_eV": -4.0, "upper_mark_eV": -0.8}, "S 3p": {"electrons_per_atom": 4.7, "centre_eV": -3.72, "lower_mark_eV": -6.0, "upper_mark_eV": -0.9}}, "shares_within_0.3_eV_of_the_valence_band_top_percent": {"S 3p": 47, "Cu 3d": 45, "Bi 6p": 2, "Bi 6s": 2, "the rest": 4}, "shares_within_0.3_eV_of_the_conduction_band_bottom_percent": {"Bi 6p": 42, "S 3p": 31, "Cu 3d": 9, "Bi 6s": 5, "the rest": 13}, "shares_of_the_highest_filled_state_percent": {"S 3p": 47, "Cu 3d": 46, "Bi 6p": 2, "Bi 6s": 2, "the rest": 4}, "shares_of_the_lowest_empty_state_percent": {"Bi 6p": 49, "S 3p": 25, "Cu 3d": 8, "Bi 6s": 4, "the rest": 15}}, "structure": {"cell": {"a": 6.18, "b": 3.89, "c": 14.362}, "sites": [["Bi", "4c", 0.2323, 0.25, 0.0623], ["Cu", "4c", 0.2442, 0.25, 0.8285], ["S", "4c", 0.139, 0.25, 0.4011], ["S", "4c", 0.377, 0.25, 0.6804]], "relaxed_in": "r²SCAN+rVV10", "starting_structure": "a measured one from the Crystallography Open Database"}, "ground_state": {"method": "r²SCAN+rVV10", "program": "our DFT code", "energy_above_hull_meV_per_atom": 0, "magnetic_order": "none"}, "notes_on_the_results": {"notes": ["Part of Bi 6p lies far down, among the s bands, which pull its lower mark down to −12.0 eV, and can pull its centre too, which comes out at −4.76 eV, so neither is given as a value."]}, "run_times": {"this_property": ["Our DFT code, r²SCAN+rVV10 single point with density of states (16 atoms, 120 k-points, 504-point k-mesh for the density of states): 44 s on 16 vCPUs (AMD EPYC)."]}}